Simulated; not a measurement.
{"formula": "C10H10Cl2N2O8", "space_group": "P2_1/c", "property": "Bader charges", "method": {"name": "r²SCAN+rVV10, with Bader's analysis of the density", "program": "our DFT code", "known_error": "In our tests on over 100 crystals, our DFT code's and VASP's mean charges of an element differed by 0.01 e in the median, and by about 0.3 e at most, in perchlorates, where our DFT code's match a calculation with all the electrons."}, "notes": ["Sites are numbered by element in the order of the structure's list, and are given only where an element's atoms differ by 0.05 e or more.", "A Bader charge is not an oxidation state: in a salt it's usually smaller, and in an alloy it also counts how the atoms share the space.", "Our own script averages the atoms' charges, and gives any maximum of the density on a bond between two like atoms of a non-metal or metalloid to those atoms.", "The remaining notes are on the crystal's structure and ground state.", "In a crystal of molecules, the gap in r²SCAN+rVV10 was typically 35 to 45% narrower than by G₀W₀ in our tests."], "structure": {"cell": {"a": 4.845, "b": 11.34, "c": 12.154, "beta": 107.64}, "sites": [["C", "4e", 0.0203, 0.0636, 0.4916], ["C", "4e", 0.0382, 0.7332, 0.4638], ["C", "4e", 0.0769, 0.6491, 0.9454], ["C", "4e", 0.159, 0.1019, 0.4125], ["C", "4e", 0.1884, 0.2208, 0.3959], ["H", "4e", 0.1044, 0.6623, 0.4178], ["H", "4e", 0.1115, 0.1131, 0.9424], ["H", "4e", 0.1793, 0.6261, 0.8807], ["H", "4e", 0.2418, 0.0416, 0.3615], ["H", "4e", 0.2882, 0.2556, 0.3342], ["O", "4e", 0.1832, 0.009, 0.8211], ["O", "4e", 0.3154, 0.5134, 0.5779], ["O", "4e", 0.4828, 0.5711, 0.774], ["O", "4e", 0.4974, 0.6305, 0.2773], ["N", "4e", 0.0892, 0.2011, 0.9571], ["Cl", "4e", 0.4724, 0.5097, 0.3114]], "relaxed_in": "r²SCAN+rVV10", "starting_structure": "a measured one from the Crystallography Open Database"}, "values": {"mean_charges_e": {"C": 0.22, "H": 0.23, "O": -1.06, "N": -1.35, "Cl": 3.32}, "charges_of_unlike_sites_e": {"C1": 0.02, "C2": 0.5, "C3": 0.03, "C4": 0.03, "C5": 0.5, "H1": 0.18, "H2": 0.54, "H3": 0.13, "H4": 0.15, "H5": 0.16}, "mean_basin_volumes_Å3": {"C": 10.4, "H": 4.6, "O": 16.1, "N": 13.4, "Cl": 5.3}}, "ground_state": {"method": "r²SCAN+rVV10", "program": "our DFT code", "energy_above_hull_meV_per_atom": 692, "magnetic_order": "none"}, "notes_on_the_results": {"notes": ["The remaining notes are on the crystal's structure and ground state.", "Its volume ends 7% smaller than in the measured structure from which it began. The calculation leaves out thermal and zero-point expansion."]}, "run_times": {"this_property": ["Our DFT code, r²SCAN+rVV10 single point with Bader charges (64 atoms, 72 k-points): 31 s on 16 vCPUs (Intel Xeon)."]}}